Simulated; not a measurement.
{"formula": "RbHSO4", "space_group": "P2_1/c", "property": "refractive index and optical absorption", "method": {"name": "r²SCAN by independent particles, moved to HSE06's gap, without excitons, local fields, phonons or spin–orbit coupling", "program": "dft", "known_error": "In our tests on 54 crystals with direct gaps over 1.2 eV, it missed the refractive index measured below the gap by 3% on average, while Abbe numbers were about a quarter too high, and absorption near the edge was often only half the measured."}, "notes": ["The onsets share the error of HSE06's gap. In our tests on 19 crystals other than halides to which it gave over 6 eV, HSE06 missed the measured gap, mostly an edge of absorption, by 0.65 eV on average, and was usually too narrow.", "The remaining notes are on the crystal's structure and ground state.", "The gap in r²SCAN is typically 20 to 30% too narrow, by our tests."], "values": {"refractive_index_at_long_wavelengths": 1.51, "electronic_permittivity": 2.28, "refractive_index_at_589_nm": 1.52, "refractive_index_at_589_nm_by_polarisation": {"along c": 1.51, "perpendicular to the bc plane": 1.52, "along b": 1.53}, "birefringence_at_long_wavelengths": 0.02, "birefringence_at_589_nm": 0.021, "abbe_number": 87, "onset_of_direct_absorption_at_1_per_μm_eV": 8.66, "onset_above_band_gap_eV": 1.27, "onset_of_direct_absorption_at_10_per_μm_eV": 9.55, "direct_absorption_at_589_nm_per_μm": 0, "efficiency_of_an_ideal_solar_cell_0.5_μm_thick_by_direct_absorption_percent": 0.0}, "measured": ["Measured on RbHSO4 (rhombic): refractive index 1.473 (single value listed).", "Measured on RbHSO4 (phase not stated): refractive index 1.473 (at 589 nm, orthorhombic).", "Measured on RbHSO4 (orthorhombic): refractive index 1.473 (at 589 nm)."], "structure": {"cell": {"a": 14.223, "b": 4.617, "c": 14.695, "beta": 119.87}, "sites": [["Rb", "4e", 0.1224, 0.1218, 0.4174], ["Rb", "4e", 0.3767, 0.7065, 0.3375], ["H", "4e", 0.1374, 0.7054, 0.6136], ["H", "4e", 0.3766, 0.206, 0.1415], ["S", "4e", 0.126, 0.2055, 0.1748], ["S", "4e", 0.3717, 0.7285, 0.5798], ["O", "4e", 0.0337, 0.0892, 0.18], ["O", "4e", 0.1006, 0.0188, 0.6185], ["O", "4e", 0.1487, 0.002, 0.1014], ["O", "4e", 0.2248, 0.2131, 0.2766], ["O", "4e", 0.2853, 0.6036, 0.4835], ["O", "4e", 0.3332, 0.5337, 0.1196], ["O", "4e", 0.4112, 0.4883, 0.6685], ["O", "4e", 0.4673, 0.6925, 0.0733]], "relaxed_in": "r²SCAN", "starting_structure": "a measured one from the Crystallography Open Database"}, "ground_state": {"method": "r²SCAN", "program": "dft", "energy_above_hull_meV_per_atom": 0, "magnetic_order": "none"}, "notes_on_the_results": {"notes": ["Every transition is moved up by 1.15 eV, which makes the least direct gap 7.40 eV, as in HSE06. That is also its band gap, to within 0.02 eV.", "The transition across r²SCAN's least direct gap, at Γ, is forbidden or nearly so: its Kane energy 2|p|²/m is under 0.01 eV. The first transition at that point whose mean Kane energy is 1 eV or more lies 1.87 eV higher.", "Direct absorption that is under 1 per μm, but can still matter in a thick piece, begins at the least direct gap of 7.40 eV.", "Some polarisation reaches 1 per μm at 8.46 eV, and at 9.05 eV all of them do, a spread of 0.59 eV. The first polarisation lies along b and the last at 8° from c, 90° apart.", "Up to 14 eV, the mean ε₂, smoothed by 0.1 eV, has peaks of 2.8 at 11.0 eV and 2.6 at 11.9 eV."]}, "run_times": {"this_property": ["HSE06 single point with band energies (56 atoms, 12 k-points, bands at 7 k-points): 40 s on 32 vCPUs (AMD EPYC).", "r²SCAN single point with independent-particle optics (56 atoms, 24 k-points, 12-point k-mesh for the optics, 347 bands, k·p interpolation between the k-points): 72 s on 16 vCPUs (AMD EPYC).", "r²SCAN single point with independent-particle optics (56 atoms, 24 k-points, 1 k-point for the optics, 118 empty bands): 34 s on 16 vCPUs (AMD EPYC).", "Together these used 50 vCPU-minutes."]}}